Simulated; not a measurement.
{"formula": "K3GdF6", "space_group": "P2_1/c", "property": "the optical frequencies, with the atoms that move in each", "method": {"name": "lattice dynamics at Γ, starting from the crystal as relaxed in RPBE", "program": "our DFT code", "run_in": "RPBE", "as_run": ["Our DFT code calculated the vibrations at Γ by perturbation theory in RPBE, for the relaxed crystal, in its magnetic order."], "in_general": "The harmonic frequencies at the zone centre of the primitive cell are calculated in the ground state's own method and magnetic order, for a metal or an insulator. They leave out the longitudinal shift, anharmonicity and the rest of the zone, so they can't show that a crystal is stable. Against 15 or more crystals' measurements, r²SCAN's and HSE06's highest frequency was typically 2 or 3% off, more if soft. Our DFT code gives the force constants, or VASP the forces on displaced atoms, from which our own scripts take them. The scripts impose the crystal's symmetry and the acoustic sum rule, and find the modes."}, "notes": ["Our DFT code calculated the vibrations at Γ by perturbation theory in RPBE, for the relaxed crystal, in its magnetic order."], "values": {"lowest_optical_vibration_at_Γ_in_cm⁻¹": 23, "highest_vibration_at_Γ_without_the_longitudinal_shift_in_cm⁻¹": 418}, "structure": {"cell": {"a": 6.612, "b": 6.83, "c": 11.544, "beta": 124.38}, "sites": [["K", "2a", 0, 0, 0], ["K", "4e", 0.2288, 0.0456, 0.7422], ["Gd", "2d", 0.5, 0, 0.5], ["F", "4e", 0.1727, 0.1755, 0.4523], ["F", "4e", 0.2577, 0.7308, 0.4251], ["F", "4e", 0.394, 0.0643, 0.2799]], "relaxed_in": "RPBE", "starting_structure": "a calculated one from the Materials Project"}, "notes_on_the_results": {"notes": ["Optical vibrations at Γ in cm⁻¹, each with the element that has the largest share of its kinetic energy: 23 (52% F), 33 (43% F), 36 (63% F), 52 (82% F), 52 (77% F), 62 (36% F), 65 (45% K), 67 (52% K), 78 (84% K), 80 (80% K), 83 (50% F), 84 (72% F), 87 (93% K), 88 (63% F), 88 (84% F), 92 (89% K), 93 (73% K), 104 (63% K), 104 (90% K), 109 (72% F), 112 (55% F), 118 (84% K), 121 (75% K), 122 (85% K), 127 (50% K), 127 (61% F), 131 (63% F), 131 (53% F), 132 (43% K), 136 (58% K), 137 (47% F), 140 (54% K), 156 (73% F), 157 (75% F), 163 (71% F), 170 (96% F), 173 (63% F), 187 (61% F), 190 (99% F), 190 (91% F), 193 (72% F), 197 (99% F), 200 (97% F), 203 (85% F), 217 (99% F), 298 (85% F), 302 (84% F), 305 (84% F), 310 (100% F), 317 (82% F), 318 (100% F), 320 (100% F), 321 (83% F), 335 (80% F), 346 (98% F), 416 (100% F), 418 (100% F). In a polar crystal these are the transverse frequencies.", "Each element's frequency in cm⁻¹, if one of its atoms moved in every primitive cell, all in step, with the other atoms held, as a root mean square over sites and directions: K 109, Gd 156 and F 221. The root mean square of all the frequencies at Γ, with the three acoustic ones as zero, is 188 cm⁻¹."]}, "run_times": {"this_calculation": ["Our DFT code, RPBE DFPT Γ-point phonons with their ground state (20 atoms, 24 k-points, spin-polarised): 5.1 min on 16 vCPUs (AMD EPYC)."]}}